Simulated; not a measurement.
{"formula": "ZnSnN2", "space_group": "I-42d", "property": "point defect", "of": {"defect": "Zn vacancy"}, "method": {"name": "r²SCAN supercell at one k-point, searched from several starting structures in PBEsol, corrected for its size, and set against HSE06's band edges", "program": "VASP 6.6.1, with our DFT code for the band edges and the permittivity, and pydefect 0.10.1 for the correction", "known_error": "This sort of defect wasn't checked systematically, but donors' levels deeper than 0.1 eV were 0.4 eV from measured ones on average, and anion vacancies' 0.6 eV, and localised holes were up to 0.8 eV too deep; formation energies were 0.5 eV off for Schottky and Frenkel pairs, nearly all in halides, and a like calculation of neutral oxygen vacancies was 0.8 eV off."}, "notes": ["Charges from +4 to −2 were calculated, in a supercell of 64 atoms whose images lie 9.5 Å apart. There, at one mean-value k-point, away from Γ, VASP relaxed 41 defect structures with PBEsol, and then, with r²SCAN, the best at each charge that the defect held. A relaxation stops, often at its first step in the second functional, once it is predicted to gain under 4 meV more in the first or 8 meV in the second, and that gain is counted. One that runs out of steps may have up to 50 meV left. The size correction (after Kumagai and Oba) uses a static permittivity of 12.5 to 12.8 by axis, from our DFT code's perturbation theory with r²SCAN. That functional gives this crystal a direct gap of only 0.39 eV, so the permittivity is a rough one, from a coarse k-mesh that avoids the points of high symmetry."], "caution": "Some of these results are doubtful; see the notes after them.", "values": {"host_band_gap_eV": 1.17, "stable_charges": [2, -2], "further_charges_may_be_stable": true, "transition_levels": [{"charges": "+2/-2", "above_valence_band_eV": 0.99, "below_conduction_band_eV": 0.18}], "formation_energy_with_fermi_level_at_valence_band_top_eV": {"+4": null, "+3": null, "+2": 3.4, "0": 5.55, "-2": 7.38}, "formation_energy_with_fermi_level_in_mid_gap_eV": 4.58, "growth_for_these_energies": {"chemical_potentials_from_elements_at_0_K_eV": {"Zn": 0.0}, "in_equilibrium_with": ["elemental Sn", "elemental Zn"]}}, "structure": {"cell": {"a": 4.745, "c": 9.575}, "sites": [["Zn", "4a", 0, 0, 0], ["Sn", "4b", 0, 0, 0.5], ["N", "8d", 0.2468, 0.25, 0.125]], "relaxed_in": "r²SCAN", "starting_structure": "a calculated one from the Open Quantum Materials Database"}, "ground_state": {"method": "r²SCAN", "program": "our DFT code", "energy_above_hull_meV_per_atom": 8, "magnetic_order": "none"}, "notes_on_the_results": {"notes": ["Aligned by the mean electrostatic potential, HSE06's valence-band top lies 0.58 eV below r²SCAN's, and its conduction-band bottom 0.19 eV above r²SCAN's, whose gap is 0.41 eV with the supercell's settings. These values leave out spin–orbit coupling, which hardly changes the ground state's gap. Unless it is said below, a deep level stays put while those edges move, so its depth changes by that edge's shift.", "The level (+2/−2) takes more than one electron at once (negative U), and there the charge +1 lies 0.15 eV higher by a hydrogen-like estimate, 0 lies 0.16 eV higher and −1 lies 0.03 eV higher with its hole self-trapped (and its self-interaction taken out).", "At a charge of −2, its 4 nearest N (at first 2.05 Å away) move about 0.15 Å outwards. At a charge of +2, one N atom nearby moves 2.2 Å, into the empty site, and then has 2 N at 1.27 to 1.42 Å, while one other N atom moves 2.2 Å towards the site, and 4 atoms have between them formed 3 N–N bonds of 1.27 to 1.43 Å.", "At a charge of +4 it or the atoms near it can rearrange, but the best such structure that was found misses being stable by 0.15 eV where it comes nearest: one N atom nearby moves 2.6 Å, into the empty site, and then has 3 N at 1.37 to 1.40 Å.", "By these energies the crystal can't form from N₂ at 1000 K and 1 bar (−1.03 eV for N), so the growth that needs the least of that gas is taken, whether or not it is the best.", "The energy for the charge of −1 is that of a trapped hole, with its self-interaction taken out.", "The following capture's numbers are only for information, and aren't settled, since one of its two states is never stable. At a charge of −1 the defect can capture an electron from the conduction-band bottom, which frees 0.21 eV. The atoms then move, and give 0.33 eV to phonons, which is more than that, so it gives off no light. Of that relaxation, 0.12 eV is the correction for the cell's size, mostly for the ions' polarisation beyond it. The motion and its forces are only those within the cell. By the forces that set off that motion, the phonons' mean energy is 48 meV, and so the Huang–Rhys factor is 6.9. The two states' parabolas cross 0.01 eV up, which is the classical barrier to capture without light. Any error in HSE06's gap passes into these energies. This capture is at the level (−1/−2), 0.96 eV above the valence-band top and 0.21 eV below the conduction-band bottom. That isn't among the levels above, since the state at a charge of −1 misses being stable by 0.03 eV where it comes nearest. In that state the hole traps itself. 52% of its orbital is on one N, with 7% on another N nearby. The first N's bond to Zn, of 1.98 Å, lengthens by 0.01 Å, and its 2 bonds to Sn, of 2.01 Å, lengthen by 0.05 Å.", "At a charge of 0 or above, the vacancy's holes can bond the anions around it in many ways. So further starting structures brought those anions together, or moved one towards the empty site. The most promising new structures, if any, were also relaxed in r²SCAN, and count where it finds them clearly lower. A still lower one isn't ruled out. That near the conduction-band bottom, and at so high a charge, (+2/−2) may not lie in the gap at all, given the error of the correction for the cell's size.", "With the Fermi level at the valence-band top, Sn on Zn's site and a distant vacancy of Sn together cost 2.0 eV less, so there this vacancy may turn into such a pair.", "With the Fermi level at the valence-band top, the formation energy is 6.42 eV at a charge of −1. By these runs that charge is never stable.", "The size correction reaches 1.6 eV, so the energy at a charge of +4 is less sure. Only the nearest neighbours are listed, so longer bonds may be left out.", "Separate calculations, on this crystal or similar ones, suggest that, at a charge of +4 or +3, the vacancy may have a lower structure than this search found. So the values that this is estimated to change most aren't given, and others may be off by some tenths of an eV. The other values and notes are for the structures that were found, which may persist behind a barrier that wasn't calculated.", "The remaining notes are on the crystal's structure and ground state.", "The crystal lies 8 meV per atom above another structure of this formula, one from the Materials Project in space group Pna2_1.", "In r²SCAN, a gap as narrow as this crystal's is often half the real one, or less."]}, "run_times": {"this_property": ["Our DFT code, r²SCAN single point (8 atoms, 75 k-points): 5 s on 4 vCPUs (AMD EPYC).", "Our DFT code, HSE06 single point (8 atoms, 147 k-points): 7.5 min on 16 vCPUs (AMD EPYC).", "Our DFT code, r²SCAN single point with band energies (8 atoms, 6×6×6 k-mesh, bands at 4 k-points): 9 s on 4 vCPUs (AMD EPYC).", "Our DFT code, r²SCAN DFPT permittivity and Born charges with their ground state (8 atoms, 75 k-points): 3.1 min on 4 vCPUs (AMD EPYC).", "Our DFT code, r²SCAN DFPT Γ-point phonons with their ground state (8 atoms, 75 k-points): 10 min on 4 vCPUs (AMD EPYC).", "pydefect, finite-size charge corrections, 45 runs: 2 to 4 s each on 4 vCPUs, summing to 2.0 min.", "Its runs, timed or not, include those on the perfect crystal, and any on an element, but not those behind its hull of competing phases."]}}